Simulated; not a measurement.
{"formula": "Si3N4", "space_group": "Fd-3m", "property": "sound speeds, the Debye temperature, and rough estimates of the thermal conductivity", "method": {"name": "Christoffel's equation for sound, starting from the crystal as relaxed in r²SCAN+rVV10", "program": "dft", "run_in": "r²SCAN+rVV10", "by_quantity": ["Debye temperature, longitudinal speed of sound, transverse speed of sound: r²SCAN+rVV10, from the elastic constants"], "in_general": "The elastic constants, from strained cells in the ground state's own method, give the speeds and the Debye temperature. Cahill's model gives the conductivity of a glass, and Slack's formula a rough one for the crystal, with no scattering calculated and the anharmonicity guessed from Poisson's ratio. In our test on 51 measured crystals, with r²SCAN's elastic constants, Slack's was typically off by a factor of 2.6, either way. The ground state's own program gives the stresses. Our own scripts fit the elastic constants to them, and apply the published formulas."}, "values": {"longitudinal_sound_speed_of_a_polycrystal_in_km/s": 13.07, "shear_sound_speed_of_a_polycrystal_in_km/s": 8.24, "Debye_mean_of_the_sound_speeds_in_km/s": 8.98, "highest_sound_speed_in_any_direction_in_km/s": 14.11, "lowest_sound_speed_in_any_direction_in_km/s": 6.73, "acoustic_impedance_of_a_polycrystal_in_MRayl": 52.9, "Debye_temperature_from_the_elastic_constants_in_K": 1324, "least_lattice_thermal_conductivity_at_300_K_by_Cahill's_model_in_W/(m_K)": 1.84, "lattice_thermal_conductivity_at_300_K_by_Slack's_formula_in_W/(m_K)": 129.7}, "structure": {"origin_choice": 2, "cell": {"a": 7.723}, "sites": [["Si", "8a", 0.125, 0.125, 0.125], ["Si", "16d", 0.5, 0.5, 0.5], ["N", "32e", 0.2574, 0.2574, 0.2574]], "relaxed_in": "r²SCAN+rVV10", "starting_structure": "a calculated one from the Open Quantum Materials Database"}, "notes_on_the_results": {"notes": ["Sound, from the elastic constants by the DFT code's r²SCAN+rVV10: in a polycrystal 13.07 km/s lengthwise and 8.24 in shear, from a bulk modulus of 325 GPa, a shear modulus of 275 GPa and a density of 4.05 g/cm³. Its acoustic impedance is 52.9 MRayl.", "The three waves' speeds in km/s are 11.86, 9.44 and 9.44 along a. Over all directions they range from 6.73 to 14.11.", "Debye temperature: 1324 K, from a mean speed of 8.98 km/s, which is over the single crystal's directions and weights the slowest waves most.", "Cahill's model gives 1.84 W/(m K) at 300 K for the conductivity that its lattice would have as a glass, which is roughly the least that it could have.", "Slack's formula gives 130 W/(m K) at 300 K, for 14 atoms in the primitive cell and a Grüneisen parameter of 1.18, which is only guessed from Poisson's ratio, 0.17. No scattering of phonons was calculated."]}, "run_times": {"this_calculation": ["r²SCAN+rVV10 relaxation in a fixed cell for the elastic constants, 2 runs (14 atoms, 6×6×6 k-mesh): 6 s (3 steps) and 10 s (4 steps) on 16 vCPUs."]}}